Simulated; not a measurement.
{"formula": "Rb2O2", "space_group": "Immm", "property": "surface energy and band edges", "of": {"face": "(0 0 1)", "termination": "Rb, with 2 O at 1.72 Å beneath it as cut"}, "method": {"name": "r²SCAN on a slab", "program": "dft", "known_error": "We haven't tested such a face's values against measurement."}, "notes": ["The cut parts a slightly buckled plane of atoms, and a face that ends in the whole plane can have very different values.", "The cut breaks 16.0 Rb–O (2.88 Å) bonds per nm², for the two new faces together.", "The slab is bare and stoichiometric. A learned potential (PET-OMat) chose its cut and starting positions, from which r²SCAN relaxed it, with its middle held. A reconstruction may have been missed.", "The remaining notes are on the crystal's structure and ground state.", "The gap in r²SCAN is typically 20 to 30% too narrow, by our tests."], "caution": "Some of these results are doubtful; see the notes after them.", "structure": {"cell": {"a": 4.178, "b": 5.993, "c": 7.061}, "sites": [["Rb", "4i", 0, 0, 0.2561], ["O", "4g", 0, 0.3744, 0]], "relaxed_in": "r²SCAN", "starting_structure": "a calculated one from the Materials Project", "slab": {"atoms": 24, "thickness_A": 21.2, "surface_cell": {"a": 4.18, "b": 5.99, "gamma": 90.0}}}, "values": {"surface_energy_J_per_m2": 0.32, "ionisation_energy_eV": null, "electron_affinity_eV": null, "tensile_surface_stress_averaged_over_directions_N_per_m": 0.0, "outer_atoms_move_out_from_slab_middle_A": {"Rb": -0.26}}, "ground_state": {"method": "r²SCAN", "program": "dft", "energy_above_hull_meV_per_atom": 0, "magnetic_order": "none"}, "notes_on_the_results": {"notes": ["Those differ slightly, which adds to the error of any difference between the runs, and can by itself fail a check.", "The slab holds its electrons so weakly that some spill across the vacuum. So its levels are unreliable, and aren't given as values."]}, "run_times": {"this_property": ["The learned potential PET-OMat, first guess at the structure, which DFT may not use (4 atoms): 9 s on 4 vCPUs (AMD EPYC).", "The learned potential PET-OMat, screening and relaxations of candidate slabs, 3 runs (at most 128 atoms): from 19 s (1 face) to 2.0 min (12 faces) on 16 vCPUs, summing to 2.6 min.", "r²SCAN relaxation in a fixed cell, 2 runs (cell with vacuum): 16 s (12 atoms, 16 k-points, 4 steps) and 24 s (16 atoms, 12 k-points, 5 steps) on 4 vCPUs (AMD EPYC).", "r²SCAN relaxation in a fixed cell, 5 runs (cell with vacuum): from 7 s (16 atoms, 16 k-points, 4 steps) to 21 s (24 atoms, 63 k-points, 4 steps) on 16 vCPUs (AMD EPYC), summing to 62 s.", "r²SCAN single point, 9 runs: from 6 s (4 atoms, 150 k-points) to 50 s (4 atoms, 2,470 k-points) on 4 vCPUs (AMD EPYC), summing to 2.3 min.", "r²SCAN single point with band energies, 2 runs (cell with vacuum): 16 s (20 atoms, 25 k-points, bands at 43 k-points) and 16 s (24 atoms, 16 k-points, bands at 24 k-points) on 16 vCPUs (AMD EPYC).", "r²SCAN single point with band energies, 2 runs (4 atoms, bands at 1 k-point): 4 s (75 k-points) and 5 s (144 k-points) on 4 vCPUs (AMD EPYC).", "HSE06 single point with band energies (4 atoms, 144 k-points, bands at 1 k-point): 8 s on 16 vCPUs (AMD EPYC).", "HSE06 single point, 2 runs (9 k-points, cell with vacuum): 11 s (12 atoms) and 16 s (16 atoms) on 16 vCPUs (AMD EPYC).", "r²SCAN single point, 2 runs (130 k-points, cell with vacuum): 35 s (16 atoms) and 67 s (24 atoms) on 16 vCPUs (AMD EPYC).", "r²SCAN single point with band energies (24 atoms, 130 k-points, bands at 33 k-points, cell with vacuum): 72 s on 16 vCPUs (AMD EPYC).", "Together these used 2.3 vCPU-hours.", "These runs were for 3 cuts of its faces together."]}}